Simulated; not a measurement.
{"formula": "Ba3SrSi8O8N8", "space_group": "P1", "property": "dielectric response", "method": {"name": "r²SCAN perturbation theory, at 0 K", "program": "dft", "known_error": "In our tests against measurements, in r²SCAN, electronic permittivities of main-group and closed-shell compounds were typically 4% too high (65 crystals), and static ones under 20 were 4% off (85, mostly measured at room temperature)."}, "notes": ["The indices and the reflectance, at normal incidence, hold well below the gap and above the vibrations, and the polarisability is by Clausius and Mossotti's relation. A single permittivity is a mean over directions, and the single index and the reflectance follow from the mean electronic permittivity. The principal indices are listed lowest first, and the birefringence is their spread.", "Tensors have x along a and y in the plane of a and b, and a Born tensor is that of the atom at its site's listed position, with a row for each direction of the field. An element's sites are numbered in the structure's order.", "The listed frequencies are harmonic, at Γ and transverse, with each degenerate set given once. Stability away from Γ wasn't calculated.", "The static permittivity is for a cell that keeps its shape, so it leaves out any part from a piezoelectric strain.", "The remaining notes are on the crystal's structure and ground state.", "The gap in r²SCAN is typically 20 to 30% too narrow, by our tests."], "values": {"static_permittivity": 11.0, "electronic_permittivity": 3.44, "ionic_permittivity": 7.55, "refractive_index": 1.85, "principal_refractive_indices": [1.822, 1.859, 1.88], "birefringence": 0.058, "reflectance_below_the_gap": 0.09, "electronic_polarisability_Å3_per_formula_unit": 40.5, "static_permittivity_tensor": [[12.6, 0.2, 0.3], [0.2, 10.7, 0.27], [0.3, 0.27, 9.61]], "electronic_permittivity_tensor": [[3.53, -0.01, -0.01], [-0.01, 3.46, -0.01], [-0.01, -0.01, 3.32]], "born_charges_e": [{"site": "Ba1", "mean": 2.76, "tensor": [[2.71, -0.07, 0], [-0.08, 2.7, -0.11], [-0.02, -0.25, 2.88]]}, {"site": "Ba2", "mean": 2.76, "tensor": [[2.84, 0.01, -0.03], [0, 2.66, 0.07], [-0.03, 0.16, 2.78]]}, {"site": "Ba3", "mean": 2.76, "tensor": [[2.86, -0.01, 0.01], [0, 2.63, 0.1], [0.01, 0.2, 2.78]]}, {"site": "Sr", "mean": 2.6, "tensor": [[2.53, -0.05, -0.07], [-0.05, 2.49, -0.09], [-0.09, -0.22, 2.77]]}, {"site": "Si1", "mean": 3.12, "tensor": [[3.28, -0.04, -0.07], [-0.07, 3.2, 0.19], [-0.02, 0.07, 2.9]]}, {"site": "Si2", "mean": 3.12, "tensor": [[3.29, -0.02, 0.04], [-0.06, 3.19, -0.21], [0, -0.13, 2.88]]}, {"site": "Si3", "mean": 3.17, "tensor": [[3.36, -0.01, 0.09], [-0.04, 3.27, -0.24], [0.09, -0.04, 2.87]]}, {"site": "Si4", "mean": 3.13, "tensor": [[3.35, -0.01, -0.09], [-0.04, 3.22, 0.25], [-0.04, 0.01, 2.83]]}, {"site": "Si5", "mean": 3.12, "tensor": [[3.27, 0.03, -0.05], [0.06, 3.18, -0.2], [-0.02, -0.15, 2.9]]}, {"site": "Si6", "mean": 3.13, "tensor": [[3.29, 0.03, 0.01], [0.05, 3.2, 0.14], [-0.03, 0.18, 2.88]]}, {"site": "Si7", "mean": 3.13, "tensor": [[3.36, 0.01, -0.08], [0.04, 3.22, -0.31], [-0.04, 0, 2.82]]}, {"site": "Si8", "mean": 3.14, "tensor": [[3.35, 0.01, 0.08], [0.05, 3.24, 0.27], [0.05, 0.03, 2.85]]}, {"site": "O1", "mean": -2.06, "tensor": [[-1.72, -0.01, -0.07], [-0.03, -1.99, -0.2], [-0.09, -0.22, -2.46]]}, {"site": "O2", "mean": -2.04, "tensor": [[-1.91, 0.02, -0.1], [-0.04, -1.65, 0.02], [-0.12, 0, -2.55]]}, {"site": "O3", "mean": -2.11, "tensor": [[-2.17, 0.02, 0.08], [-0.04, -1.63, 0.07], [0.11, 0.08, -2.52]]}, {"site": "O4", "mean": -2.03, "tensor": [[-1.56, 0.05, 0.14], [0.02, -2.08, 0.28], [0.19, 0.28, -2.45]]}, {"site": "O5", "mean": -2.09, "tensor": [[-2.12, 0.03, 0.07], [0.09, -1.57, -0.09], [0.08, -0.09, -2.58]]}, {"site": "O6", "mean": -2.11, "tensor": [[-2.17, -0.02, -0.08], [0.04, -1.63, 0.05], [-0.1, 0.07, -2.54]]}, {"site": "O7", "mean": -2.02, "tensor": [[-1.7, 0.03, -0.03], [0.05, -1.86, 0.2], [-0.06, 0.27, -2.49]]}, {"site": "O8", "mean": -2.05, "tensor": [[-1.71, 0.01, 0.1], [0.03, -2.0, -0.23], [0.13, -0.26, -2.45]]}, {"site": "N1", "mean": -2.45, "tensor": [[-2.77, 0.13, -0.23], [0.09, -2.74, -0.55], [-0.25, -0.39, -1.83]]}, {"site": "N2", "mean": -2.41, "tensor": [[-2.82, 0.16, -0.28], [0.13, -2.7, -0.58], [-0.28, -0.49, -1.72]]}, {"site": "N3", "mean": -2.46, "tensor": [[-2.77, 0.1, 0.25], [0.08, -2.78, 0.57], [0.26, 0.4, -1.82]]}, {"site": "N4", "mean": -2.41, "tensor": [[-2.83, 0.17, 0.27], [0.13, -2.7, 0.58], [0.27, 0.49, -1.71]]}, {"site": "N5", "mean": -2.43, "tensor": [[-2.77, -0.14, -0.22], [-0.08, -2.72, 0.58], [-0.26, 0.39, -1.8]]}, {"site": "N6", "mean": -2.45, "tensor": [[-2.78, -0.13, 0.25], [-0.09, -2.73, -0.56], [0.26, -0.38, -1.84]]}, {"site": "N7", "mean": -2.41, "tensor": [[-2.82, -0.14, -0.28], [-0.12, -2.7, 0.57], [-0.27, 0.5, -1.7]]}, {"site": "N8", "mean": -2.41, "tensor": [[-2.85, -0.16, 0.28], [-0.12, -2.71, -0.56], [0.27, -0.51, -1.67]]}], "infrared_active_frequencies_cm-1": [42, 50, 60, 68, 73, 92, 94, 105, 109, 116, 124, 126, 140, 150, 166, 180, 188, 190, 203, 210, 225, 242, 250, 257, 260, 267, 280, 295, 303, 309, 333, 348, 353, 371, 372, 380, 384, 399, 401, 418, 421, 447, 447, 477, 479, 480, 486, 499, 501, 551, 560, 613, 620, 633, 637, 690, 698, 832, 844, 861, 868, 873, 886, 889, 894, 897, 906, 913, 916, 923, 924, 935, 949, 953, 963, 969, 985, 993, 1017, 1022, 1085], "permittivity_that_each_adds": [0.09, 0.17, 0.01, 0.21, 0.04, 0.04, 1.49, 0.91, 0.01, 0.15, 0.02, 0.02, 1.29, 0.15, 0.0, 0.0, 0.37, 0.01, 0.01, 0.13, 0.01, 0.03, 0.17, 0.01, 0.01, 0.04, 0.01, 0.02, 0.01, 0.01, 0.01, 0.0, 0.0, 0.02, 0.27, 0.3, 0.09, 0.0, 0.01, 0.0, 0.0, 0.0, 0.0, 0.0, 0.06, 0.0, 0.12, 0.04, 0.04, 0.04, 0.0, 0.0, 0.0, 0.01, 0.0, 0.0, 0.0, 0.17, 0.17, 0.04, 0.12, 0.01, 0.14, 0.01, 0.02, 0.01, 0.01, 0.01, 0.03, 0.05, 0.18, 0.0, 0.01, 0.01, 0.0, 0.0, 0.02, 0.06, 0.0, 0.01, 0.0], "other_optical_frequencies_cm-1": [], "highest_polar_longitudinal_frequency_cm-1": 1088}, "structure": {"cell": {"a": 4.805, "b": 5.502, "c": 14.326, "alpha": 88.92, "beta": 89.24, "gamma": 90.03}, "sites": [["Ba", "1a", 0, 0, 0], ["Ba", "1a", 0.0043, 0.5052, 0.4449], ["Ba", "1a", 0.5022, 0.9864, 0.4973], ["Sr", "1a", 0.4815, 0.4734, 0.9388], ["Si", "1a", 0.4417, 0.9837, 0.7758], ["Si", "1a", 0.4461, 0.4908, 0.672], ["Si", "1a", 0.4679, 0.2013, 0.1717], ["Si", "1a", 0.4668, 0.6947, 0.2652], ["Si", "1a", 0.9642, 0.9992, 0.2714], ["Si", "1a", 0.9709, 0.5023, 0.1678], ["Si", "1a", 0.9436, 0.2961, 0.7708], ["Si", "1a", 0.9473, 0.7995, 0.6767], ["O", "1a", 0.0059, 0.0434, 0.3813], ["O", "1a", -0.0123, 0.3685, 0.878], ["O", "1a", 0, 0.8746, 0.5687], ["O", "1a", 0.0348, 0.5503, 0.0585], ["O", "1a", 0.508, 0.1465, 0.0623], ["O", "1a", 0.508, 0.6224, 0.3739], ["O", "1a", 0.4889, 0.913, 0.8842], ["O", "1a", 0.5048, 0.4409, 0.563], ["N", "1a", 0.1136, 0.7202, 0.2409], ["N", "1a", 0.0909, 0.0127, 0.7499], ["N", "1a", 0.1162, 0.2221, 0.1998], ["N", "1a", 0.0933, 0.5143, 0.6971], ["N", "1a", 0.5877, 0.2713, 0.7485], ["N", "1a", 0.5914, 0.7731, 0.7002], ["N", "1a", 0.6164, 0.9776, 0.242], ["N", "1a", 0.619, 0.4806, 0.1941]], "relaxed_in": "r²SCAN", "starting_structure": "a calculated one from the Materials Project"}, "ground_state": {"method": "r²SCAN", "program": "dft", "energy_above_hull_meV_per_atom": 3, "magnetic_order": "none"}, "notes_on_the_results": {"notes": ["Of the 7.55 that the ions add to the mean permittivity, 1.49 comes from the vibration at 94 cm⁻¹ (kinetic energy 38% Ba, 27% Si and 16% N), 1.29 from that at 140 cm⁻¹ (40% Ba, 17% N, 17% Si, 14% O and 13% Sr) and 0.91 from that at 105 cm⁻¹ (32% Ba, 28% Si, 20% N and 16% Sr). The lowest vibration that adds 0.1 or more is at 50 cm⁻¹ (28% Ba, 24% Sr, 23% Si, 13% O and 12% N), and adds 0.17. The polar vibrations' mean frequency, weighted by what each adds and taken over inverse squares, is 123 cm⁻¹. That leaves out those under 50 cm⁻¹, which together add only 0.09.", "The lowest optical vibration's kinetic energy is 42% Ba, 24% Si, 15% N and 10% Sr, and the highest one's 39% Si, 35% N and 26% O."]}, "run_times": {"this_property": ["r²SCAN DFPT Γ-point phonons, permittivity and Born charges with their ground state (28 atoms, 24 k-points, further k-points of its own for the field's response): 2.3 min on 16 vCPUs (Intel Xeon)."]}}